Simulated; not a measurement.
{"formula": "ZnGeN2", "space_group": "Pna2_1", "property": "an insulator's gap by self-consistent GW, with excitons in the screening", "method": {"name": "QSGW with the vertex, starting from the crystal as relaxed in r²SCAN", "program": "VASP 6.6.1; our DFT code", "as_run": ["QSGW with the vertex, by VASP on top of our DFT code's G₀W₀, on the structure that r²SCAN relaxed in our DFT code, without spin–orbit coupling or phonons. Starting from HSE06, the levels and orbitals are iterated in both G and the screening, first plainly and then with the attraction between electrons and holes in the screening."], "by_quantity": ["band gap, least direct gap: QSGW with the vertex"], "in_general": "Quasiparticle self-consistent GW, with a vertex that adds the attraction between electrons and holes to its screening, and so removes most of plain QSGW's excess. A like method missed measured gaps by 0.3 eV on average over 101 crystals (Großmann and colleagues, 2025). Spin–orbit coupling and phonons, which both narrow gaps, are left out. Our DFT code calculates the first step and VASP the further cycles. Our own scripts extrapolate the first step in plane waves and k-points, add the cycles' change, corrected for their coarse mesh, and interpolate onto denser bands.", "caveats": ["The vertex's step is from 8 k-points, with 72 filled bands and 17 empty ones. The numerical error is about ±0.23 eV, its largest part from the vertex's bands and cycles."]}, "notes": ["QSGW with the vertex, by VASP on top of our DFT code's G₀W₀, on the structure that r²SCAN relaxed in our DFT code, without spin–orbit coupling or phonons. Starting from HSE06, the levels and orbitals are iterated in both G and the screening, first plainly and then with the attraction between electrons and holes in the screening.", "The attraction between electrons and holes makes the electrons screen more strongly, and that is what narrows the gap."], "values": {"band_gap_by_QSGW_with_the_vertex_in_eV": 3.99, "least_direct_gap_by_QSGW_with_the_vertex_in_eV": 3.99}, "structure": {"cell": {"a": 5.447, "b": 6.425, "c": 5.188}, "sites": [["Zn", "4a", 0.0837, 0.1246, 0], ["Ge", "4a", 0.0767, 0.6254, 0.0008], ["N", "4a", 0.0661, 0.61, 0.3595], ["N", "4a", 0.0979, 0.1403, 0.3929]], "relaxed_in": "r²SCAN", "starting_structure": "a measured one from the Crystallography Open Database"}, "notes_on_the_results": {"notes": ["Band gap by QSGW with the vertex: 3.99 eV, direct, at Γ.", "Between the two edge states HSE06 gives a gap of 3.26 eV, one step of GW from it gives 3.78, QSGW gives 4.21 and QSGW with the vertex gives 3.99."], "on_the_method": {"uncertainty_of_the_calculation": {"band gap": "0.23 eV"}}}, "run_times": {"this_calculation": ["Our DFT code, G₀W₀@HSE06 quasiparticle energies with their ground state (16 atoms, 16 k-points, 484 bands, 100 eV screening cutoff): 70 s on 4 vCPUs (AMD EPYC).", "Our DFT code, G₀W₀@HSE06 quasiparticle energies with their ground state (16 atoms, 32 k-points, 484 bands, 100 eV screening cutoff): 41 s on 16 vCPUs (Intel Xeon).", "Our DFT code, G₀W₀@r²SCAN quasiparticle energies with their ground state, 4 runs (16 atoms, 2 k-points): from 6 s (484 bands, 100 eV screening cutoff) to 43 s (1,816 bands, 260 eV screening cutoff) on 4 vCPUs (AMD EPYC), summing to 82 s.", "Our DFT code, r²SCAN single point with band energies (16 atoms, 54 k-points, bands at 7 k-points): 8 s on 4 vCPUs (AMD EPYC)."]}}